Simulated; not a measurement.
{"formula": "CuAlSeS", "space_group": "I2_12_12_1", "property": "point defect", "of": {"defect": "Si on Al's site"}, "method": {"name": "HSE06 supercell at one k-point, with the atoms held where r²SCAN left them after a search in PBEsol, and corrected for its size", "program": "VASP 6.6.1, with our DFT code for the band gap and the permittivities, and pydefect 0.10.1 for the correction"}, "notes": ["Charges from +1 to −1 were calculated, in a supercell of 48 atoms whose images lie 10.2 Å apart. There, at one mean-value k-point, away from Γ, VASP relaxed twelve defect structures with PBEsol, and then, with r²SCAN, the best at each charge that the defect held. A relaxation stops, often at its first step in the second functional, once it is predicted to gain under 4 meV more in the first or 8 meV in the second, and that gain is counted. One that runs out of steps may have up to 50 meV left. The size correction (after Kumagai and Oba) uses a static permittivity of 8.3 to 8.6 by axis.", "Only the nearest neighbours are listed, so longer bonds may be left out.", "The remaining notes are on the crystal's structure and ground state.", "r²SCAN puts Cu's and Ag's filled d levels too high, so such a compound's gap is typically 0.6 to 1.1 eV too narrow, and can close."], "caution": "Some of these results are doubtful; see the notes after them.", "structure": {"cell": {"a": 5.447, "b": 5.436, "c": 10.765}, "sites": [["Cu", "4c", 0, 0.25, 0.1395], ["Al", "4c", 0, 0.25, 0.6297], ["Se", "4b", 0.25, 0.4978, 0], ["S", "4a", 0.2614, 0, 0.25]], "relaxed_in": "r²SCAN", "starting_structure": "a calculated one from the Materials Project"}, "values": {"host_band_gap_eV": 2.62, "stable_charges": [1, -1], "transition_levels": [{"charges": "+1/-1", "above_valence_band_eV": 2.05, "below_conduction_band_eV": 0.57}]}, "ground_state": {"method": "r²SCAN", "program": "our DFT code", "energy_above_hull_meV_per_atom": 9, "magnetic_order": "none"}, "notes_on_the_results": {"notes": ["VASP then ran HSE06 on three of the defect's structures and on the perfect cell, with the atoms held. Those are the states that were stable in r²SCAN or might become so, and the hybrid hasn't tested any other charge. The valence-band top is the perfect cell's highest level, moved by r²SCAN's step from its k-point to the true top, and the gap of 2.6 eV is HSE06's by our DFT code.", "As the Fermi level rises through the gap, the defect's charge goes from +1 to −1. (+1/−1) lies 2.05 eV above the valence-band top and 0.57 eV below the conduction-band bottom. It takes more than one electron at once (negative U), and there the charge 0 lies 0.13 eV higher.", "Counting from the valence-band top, the study from r²SCAN's energies, in the same gap, has (+1/−1) at 2.06 eV.", "At a charge of +1, it has 2 S at 2.19 Å and 2 Se at 2.31 Å, where Al had 2 S at 2.28 Å and 2 Se at 2.38 Å. At a charge of −1, it has 2 S at 2.29 to 2.34 Å, 1 Se at 2.41 Å, 2 Cu at 2.57 to 2.72 Å and 1 Al at 2.72 Å, where Al had 2 S at 2.28 Å and 2 Se at 2.38 Å (of which 1 Se is now 3.66 Å away), and lies 1.4 Å off the site.", "HSE06 often makes so wide a gap too narrow, by a few tenths of an eV or, in the widest, by over 2 eV, so levels may lie further from one edge or both than is given, and one just inside the true gap may be missed."], "on_the_method": {"known_error": "Twenty donors' levels were 0.13 eV from measured ones on average, but the eight deeper than 0.1 eV were 0.3 off and the worst 1.2."}}, "run_times": {"this_property": ["Our DFT code, r²SCAN single point (8 atoms, 72 k-points): 6 s on 4 vCPUs (AMD EPYC 9R45).", "Our DFT code, HSE06 single point with band energies (8 atoms, 75 k-points, bands at 3 k-points): 55 s on 16 vCPUs (AMD EPYC).", "Our DFT code, r²SCAN single point with band energies (8 atoms, 128 k-points, bands at 4 k-points): 11 s on 4 vCPUs (AMD EPYC).", "Our DFT code, r²SCAN DFPT Γ-point phonons, permittivity and Born charges with their ground state (8 atoms, 96 k-points, further k-points of its own for the field's response): 32 s on 16 vCPUs (AMD EPYC).", "pydefect, finite-size charge corrections, 21 runs: 2 to 3 s each on 4 vCPUs, summing to 43 s.", "Its runs, timed or not, include those on the perfect crystal, and the semilocal search for the defect's structures."]}}